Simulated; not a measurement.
{"formula": "SrCaF4", "space_group": "P4/mmm", "property": "band gap", "method": {"name": "HSE06, without phonons or spin–orbit coupling, but for the values that name the coupling", "program": "dft"}, "structure": {"cell": {"a": 3.964, "c": 5.647}, "sites": [["Sr", "1a", 0, 0, 0], ["Ca", "1d", 0.5, 0.5, 0.5], ["F", "4i", 0, 0.5, 0.2626]], "relaxed_in": "r²SCAN", "starting_structure": "a calculated one from the Open Quantum Materials Database"}, "values": {"band_gap_eV": 9.05, "gap_type": "indirect, but nearly direct", "valence_top_at": "M", "conduction_bottom_at": "Γ", "least_direct_gap_eV": 9.08, "least_direct_gap_at": "Γ", "band_gap_with_spin_orbit_eV": 9.05}, "ground_state": {"method": "r²SCAN", "program": "dft", "energy_above_hull_meV_per_atom": 16, "band_gap_eV": 7.6, "magnetic_order": "none"}, "notes_on_the_results": {"notes": ["Spin–orbit coupling doesn't change the gap in r²SCAN on this structure, and so is taken not to change HSE06's."], "on_the_method": {"known_error": "In our tests on 19 halides to which it gave over 6 eV, HSE06 was 2 eV narrower than the measured gap on average."}}, "run_times": {"this_property": ["HSE06 single point with band energies (6 atoms, 64 k-points, bands at 2 k-points): 9 s on 16 vCPUs (Intel Xeon).", "r²SCAN+SOC single point with band energies (6 atoms, 96 k-points, with a search for the band edges over many further k-points): 5 s on 16 vCPUs (AMD EPYC).", "Together these used 3.7 vCPU-minutes.", "Of these, the runs added for a study of the band edges with spin–orbit coupling (methods run: r²SCAN+SOC) used 80 vCPU-seconds.", "A calculation may also rest on runs that weren't added for it."]}}